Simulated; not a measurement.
{"material": "amorphous SiO₂/largely crystalline HfO₂ with an oxide layer of 50% Ga and 50% Sc", "family": "dipole layers between amorphous silica and largely crystalline hafnia", "design": {"dopant": "Ga", "codopant": "Sc", "share": 50}, "added_cations_1e14_per_cm2": {"Ga": 3.63, "Sc": 3.63}, "method": "Learned potentials made this structure. NEP89 quenched the two films, and PET-MAD relaxed them, and then, with every mass set to 25 u, melted the middle of the stack at 5000 K, held it at 3200 K for 4.5 ps, cooled it to 1400 K in 9 ps and then to 100 K, and relaxed it. r²SCAN at 500 eV (PAW, Γ point, dipole correction) then relaxed it for up to 12 steps, towards 0.12 eV/Å. Atoms tagged 0 stayed where the potentials put them, and those tagged 2 moved as one body. The undoped stacks' and crystalline oxides' values were calculated beforehand in the DFT code, with the same PAW files. A threshold shift is the vacuum step of a blank, which is the same stack with a layer of HfO₂, less this stack's.", "check_against_measurements": "This method missed its check: for six elements, differences between mean shifts were 0.32 V off, where 0.25 was allowed and predicting no change gives 0.44. That supports a large change's direction, and not its size. The other quantities are unchecked. No measured shift was compared for Ga. Measured with Sc alone, in other stacks: −0.05 V for a whole film of its oxide, with fixed charge taken out (Adachi et al., ECS Transactions 11(4), 157, 2007).", "limits": "There is no silicon channel, gate metal or fixed charge, and the layer was put at the interface by hand. The potentials have no explicit long-range electrostatics. PET-MAD's energies favour large dipoles more than r²SCAN's do, so it probably exaggerates differences between layers. The slab's free faces can set its gap. The melt's height is fixed by an assumed volume for each oxide, which the added thickness mostly repeats.", "note": "This is one small glass. Its step scatters from glass to glass by 0.6 to 1.2 V, depending on the layer, so only the mean of many is a prediction. A state's shares are as the DFT code divides it among the atoms, and another division would give other shares.", "zero_of_the_shifts": "The blank only adds HfO₂ to HfO₂, which should shift nothing, yet its vacuum step lies 0.26 ± 0.05 V from that of the stack with no layer, for an unknown cause. So the zero of these shifts is unsure by about that much, and those from the blank were mostly more negative than the measured ones. This layer's mean shift is negative from the blank and positive from the stack with no layer, so the calculation doesn't show which way it moves a threshold.", "threshold_shift_of_all_cells_V": {"mean": -0.052, "standard_error": 0.061, "cells": 126, "mean_from_the_stack_with_no_layer": 0.207}, "r2SCAN": {"vacuum_step_hafnia_less_silica_eV": -0.798, "slab_gap_eV": 3.865, "highest_filled_state_shares": {"Si": 0.0, "O": 0.95, "Hf": 0.04, "Ga": 0.0, "Sc": 0.0}, "lowest_empty_state_shares": {"Si": 0.08, "O": 0.55, "Hf": 0.06, "Ga": 0.23, "Sc": 0.08}, "threshold_shift_V": -0.443, "largest_force_left_eV_per_angstrom": 0.093, "dopants": {"Ga": {"effective_coordination_number": 3.83, "oxygen_bond_angstrom": 1.841, "share_of_its_oxygens_on_Si": 0.77, "share_of_its_oxygens_on_Hf": 0.38}, "Sc": {"effective_coordination_number": 5.0, "oxygen_bond_angstrom": 2.093, "share_of_its_oxygens_on_Si": 0.42, "share_of_its_oxygens_on_Hf": 0.74}}, "Si_O_Si_bridges": 39, "oxygens_on_one_Si": 18, "O_O_bonds": 0}, "structure_from_the_learned_potentials": {"cell_angstrom": [10.5, 10.5, 29.0], "elements": "Si Si O O O O Si Si O Si Si Si O O Si O O O O O Si Si Si O Si Si O O Si Si O Si O O O O O Si Si O O O O O O O O O O O Si O Si O O O Si O O O Si O O O O O O O O Si Si O O O O O Hf Hf Hf O O O Hf O O O O O Hf O Hf O Hf O O O O Hf O O Hf O Hf Hf Hf O O Hf Hf O Hf O O O O O Hf O O O O O Hf Hf Hf O Hf O Hf O O O O O O Hf O O O O O Hf O Hf Ga O Sc O Sc O Sc O Ga O O Ga O Ga O O O Sc O O", "tags": "11101110100010000010101010011111000100001110011001001010010111100110010111211111121212222121212112221222111211222212111221212112221111222222112111111111111111111111", "positions_angstrom": [[5.839, 1.986, 15.81], [8.15, 1.069, 9.362], [1.752, 5.68, 9.656], [2.651, 1.291, 7.384], [8.326, 2.244, 13.103], [7.918, 9.597, 12.463], [5.294, 9.53, 16.01], [8.625, 1.405, 6.274], [3.732, 7.216, 13.093], [2.862, 2.906, 7.314], [1.826, 6.92, 8.667], [10.411, 3.842, 6.225], [3.188, 8.163, 10.839], [6.499, 3.457, 7.548], [7.624, 4.631, 7.592], [4.256, 3.054, 6.393], [7.015, 5.874, 6.768], [8.949, 10.359, 5.852], [4.672, 8.22, 15.222], [7.37, 8.236, 5.726], [0.074, 10.351, 11.052], [3.783, 0.12, 7.421], [2.738, 4.46, 10.098], [3.461, 9.398, 6.39], [8.579, 8.425, 11.614], [7.291, 8.768, 8.932], [8.755, 1.414, 7.918], [7.806, 4.721, 13.771], [8.916, 3.714, 12.954], [7.549, 3.953, 10.487], [0.361, 2.289, 16.316], [3.072, 6.79, 11.706], [2.096, 7.242, 5.521], [6.136, 8.044, 8.042], [7.091, 1.838, 5.788], [9.517, 10.245, 14.965], [9.135, 4.276, 7.137], [0.604, 6.722, 6.008], [6.324, 7.329, 6.579], [3.176, 3.6, 8.773], [10.458, 0.336, 12.598], [10.077, 8.797, 11.064], [7.466, 2.381, 10.016], [7.843, 4.937, 9.155], [9.776, 2.42, 5.642], [7.638, 8.015, 10.348], [1.467, 8.444, 9.069], [1.421, 3.504, 6.808], [3.222, 7.095, 7.844], [8.891, 4.185, 11.399], [3.409, 7.758, 6.366], [8.639, 8.682, 7.973], [5.002, 7.137, 14.057], [4.869, 7.239, 5.857], [1.646, 10.431, 10.601], [10.0, 7.893, 5.743], [8.78, 8.806, 6.325], [4.832, 0.638, 15.728], [7.026, 10.352, 9.18], [6.268, 4.174, 11.521], [0.408, 10.257, 14.043], [2.458, 9.519, 16.457], [2.014, 3.509, 11.173], [5.224, 0.85, 7.197], [3.758, 9.966, 8.882], [10.394, 4.027, 13.537], [3.752, 5.463, 11.008], [0.204, 5.249, 5.388], [0.657, 6.54, 7.626], [2.582, 9.324, 9.844], [5.748, 2.313, 6.676], [9.487, 0.682, 10.213], [0.572, 6.293, 15.056], [10.158, 8.588, 17.225], [8.039, 2.499, 23.607], [6.458, 5.952, 19.846], [8.169, 5.827, 17.257], [6.112, 4.092, 18.986], [5.856, 7.815, 19.227], [5.105, 5.54, 14.515], [2.068, 0.719, 18.282], [2.789, 6.004, 23.6], [10.431, 7.984, 19.312], [10.48, 2.502, 23.55], [8.337, 7.115, 15.594], [8.041, 5.998, 23.602], [2.782, 9.503, 23.604], [10.434, 7.755, 21.593], [9.185, 7.751, 23.18], [7.404, 7.795, 17.865], [6.598, 9.499, 22.079], [9.406, 1.877, 18.817], [9.186, 0.748, 23.182], [4.169, 4.532, 18.48], [7.711, 4.246, 21.79], [6.248, 5.25, 17.118], [1.406, 9.41, 19.941], [3.932, 0.75, 23.18], [5.184, 0.749, 21.595], [7.714, 0.747, 21.794], [2.135, 1.221, 16.33], [5.185, 7.748, 21.593], [3.932, 7.752, 23.177], [3.935, 4.251, 23.181], [0.49, 0.808, 19.519], [6.554, 9.544, 19.969], [1.146, 5.91, 20.013], [1.349, 6.004, 22.074], [4.363, 4.439, 16.258], [2.39, 4.211, 14.303], [6.599, 5.998, 22.078], [7.712, 7.75, 21.792], [5.184, 4.249, 21.597], [10.436, 0.75, 21.594], [1.622, 7.592, 18.124], [10.481, 6.003, 23.547], [1.013, 4.337, 15.815], [2.82, 5.787, 16.521], [6.675, 2.338, 19.888], [2.462, 7.754, 21.785], [2.464, 0.753, 21.788], [5.033, 9.262, 17.599], [6.598, 2.496, 22.08], [8.334, 9.072, 16.584], [1.346, 9.504, 22.074], [9.396, 9.786, 19.574], [7.761, 0.607, 19.439], [10.476, 9.504, 23.549], [1.349, 2.502, 22.076], [2.787, 2.503, 23.605], [7.414, 1.796, 15.532], [9.354, 4.453, 16.229], [9.417, 6.247, 18.875], [3.924, 7.408, 19.043], [5.223, 9.499, 23.547], [9.186, 4.247, 23.177], [5.229, 2.499, 23.553], [5.231, 6.003, 23.553], [8.034, 9.499, 23.612], [2.463, 4.252, 21.79], [2.937, 3.013, 16.405], [10.254, 4.308, 19.438], [10.435, 4.248, 21.591], [2.639, 5.828, 18.59], [7.874, 6.592, 13.949], [5.294, 3.062, 14.652], [1.311, 7.896, 16.143], [1.55, 6.264, 12.215], [2.944, 9.23, 18.36], [1.023, 4.535, 17.914], [8.917, 2.564, 16.87], [0.903, 8.697, 14.049], [1.565, 4.264, 12.737], [1.601, 0.688, 14.504], [6.38, 7.324, 13.262], [6.002, 4.235, 13.344], [6.791, 9.598, 15.307], [0.373, 7.059, 13.398], [8.217, 4.058, 18.466], [7.767, 0.237, 17.544], [1.033, 2.677, 20.014], [7.967, 0.475, 13.868], [5.586, 2.783, 17.192], [9.106, 7.163, 12.66]]}, "structure_after_r2SCAN": {"cell_angstrom": [10.5, 10.5, 29.0], "elements": "Si Si O O O O Si Si O Si Si Si O O Si O O O O O Si Si Si O Si Si O O Si Si O Si O O O O O Si Si O O O O O O O O O O O Si O Si O O O Si O O O Si O O O O O O O O Si Si O O O O O Hf Hf Hf O O O Hf O O O O O Hf O Hf O Hf O O O O Hf O O Hf O Hf Hf Hf O O Hf Hf O Hf O O O O O Hf O O O O O Hf Hf Hf O Hf O Hf O O O O O O Hf O O O O O Hf O Hf Ga O Sc O Sc O Sc O Ga O O Ga O Ga O O O Sc O O", "tags": "11101110100010000010101010011111000100001110011001001010010111100110010111211111121212222121212112221222111211222212111221212112221111222222112111111111111111111111", "positions_angstrom": [[6.495, 2.01, 15.81], [8.158, 1.072, 9.369], [1.763, 5.681, 9.656], [2.651, 1.291, 7.384], [8.638, 2.285, 12.953], [8.157, 9.604, 12.471], [5.903, 9.563, 15.893], [8.625, 1.405, 6.274], [4.204, 7.187, 12.965], [2.862, 2.906, 7.314], [1.826, 6.92, 8.667], [10.411, 3.842, 6.225], [3.278, 8.273, 10.894], [6.499, 3.457, 7.548], [7.624, 4.631, 7.592], [4.256, 3.054, 6.393], [7.015, 5.874, 6.768], [8.949, 10.359, 5.852], [5.209, 8.308, 15.073], [7.37, 8.236, 5.726], [0.132, 10.401, 11.014], [3.783, 0.12, 7.421], [2.843, 4.528, 10.057], [3.461, 9.398, 6.39], [8.738, 8.41, 11.593], [7.291, 8.768, 8.932], [8.755, 1.414, 7.918], [8.166, 4.733, 13.729], [9.212, 3.761, 12.814], [7.646, 3.956, 10.474], [1.045, 2.333, 16.224], [3.354, 6.842, 11.661], [2.096, 7.242, 5.521], [6.136, 8.044, 8.042], [7.091, 1.838, 5.788], [10.072, 10.309, 14.982], [9.135, 4.276, 7.137], [0.604, 6.722, 6.008], [6.324, 7.329, 6.579], [3.176, 3.6, 8.773], [10.633, 0.341, 12.598], [10.177, 8.852, 10.955], [7.479, 2.39, 10.006], [7.843, 4.937, 9.155], [9.776, 2.42, 5.642], [7.716, 8.044, 10.354], [1.511, 8.434, 9.106], [1.421, 3.504, 6.808], [3.222, 7.095, 7.844], [9.049, 4.211, 11.264], [3.409, 7.758, 6.366], [8.639, 8.682, 7.973], [5.452, 7.159, 13.955], [4.869, 7.239, 5.857], [1.688, 10.508, 10.535], [10.0, 7.893, 5.743], [8.78, 8.806, 6.325], [5.468, 0.681, 15.654], [7.026, 10.352, 9.18], [6.429, 4.219, 11.549], [0.875, 10.295, 13.962], [3.115, 9.586, 16.279], [2.268, 3.528, 11.156], [5.224, 0.85, 7.197], [3.758, 9.966, 8.882], [10.664, 4.16, 13.348], [3.934, 5.575, 10.788], [0.204, 5.249, 5.388], [0.657, 6.54, 7.626], [2.611, 9.347, 9.86], [5.748, 2.313, 6.676], [9.504, 0.742, 10.238], [1.198, 6.338, 15.031], [10.803, 8.582, 17.14], [8.912, 2.569, 23.523], [7.243, 6.025, 19.775], [8.897, 5.883, 17.244], [6.865, 4.136, 18.978], [6.582, 7.87, 19.208], [5.555, 5.597, 14.516], [2.765, 0.766, 18.072], [3.662, 6.073, 23.516], [11.221, 8.036, 19.248], [11.354, 2.572, 23.466], [8.961, 7.132, 15.515], [8.914, 6.067, 23.518], [3.656, 9.572, 23.52], [11.308, 7.824, 21.509], [10.059, 7.821, 23.095], [8.102, 7.83, 17.823], [7.472, 9.568, 21.995], [10.201, 1.99, 18.774], [10.06, 0.818, 23.098], [4.91, 4.615, 18.468], [8.585, 4.315, 21.706], [6.993, 5.255, 17.073], [2.234, 9.483, 19.84], [4.806, 0.82, 23.096], [6.058, 0.819, 21.511], [8.587, 0.816, 21.709], [2.805, 1.272, 16.12], [6.058, 7.818, 21.509], [4.806, 7.822, 23.092], [4.808, 4.321, 23.097], [1.304, 0.892, 19.422], [7.376, 9.6, 19.883], [1.933, 6.013, 19.943], [2.222, 6.074, 21.989], [5.081, 4.455, 16.32], [2.789, 4.093, 14.198], [7.472, 6.068, 21.994], [8.586, 7.82, 21.707], [6.058, 4.319, 21.512], [11.309, 0.82, 21.51], [2.351, 7.664, 17.984], [11.355, 6.073, 23.463], [1.691, 4.403, 15.837], [3.504, 5.769, 16.462], [7.501, 2.397, 19.838], [3.336, 7.824, 21.701], [3.337, 0.823, 21.704], [5.709, 9.292, 17.484], [7.471, 2.566, 21.996], [8.981, 9.124, 16.523], [2.22, 9.573, 21.99], [10.216, 9.866, 19.496], [8.572, 0.666, 19.379], [11.35, 9.573, 23.465], [2.223, 2.572, 21.992], [3.661, 2.572, 23.521], [8.055, 1.828, 15.475], [10.065, 4.487, 16.208], [10.19, 6.305, 18.836], [4.651, 7.48, 18.978], [6.097, 9.568, 23.463], [10.059, 4.317, 23.093], [6.103, 2.568, 23.469], [6.105, 6.072, 23.469], [8.907, 9.569, 23.528], [3.337, 4.322, 21.706], [3.633, 3.047, 16.337], [10.997, 4.334, 19.397], [11.309, 4.318, 21.507], [3.373, 5.915, 18.513], [8.29, 6.583, 13.954], [5.881, 3.106, 14.719], [1.924, 7.989, 16.025], [1.899, 6.282, 12.244], [3.658, 9.298, 18.198], [1.762, 4.569, 17.91], [9.617, 2.583, 16.806], [1.334, 8.729, 13.923], [1.864, 4.275, 12.714], [2.108, 0.72, 14.315], [6.836, 7.291, 13.165], [6.368, 4.268, 13.355], [7.413, 9.602, 15.263], [0.702, 7.071, 13.41], [8.948, 4.131, 18.447], [8.55, 0.328, 17.481], [1.873, 2.731, 19.936], [8.531, 0.516, 13.786], [6.291, 2.771, 17.221], [9.45, 7.192, 12.615]]}, "run_times": ["melt and quench of 2 cells with the learned potential PET-MAD, 64 runs (164 atoms): 2,582 to 6,351 s each on 4 vCPUs (AMD EPYC, Intel Xeon).", "r²SCAN relaxation, 127 runs (164 atoms): 113 to 1,102 s each on 16 vCPUs (AMD EPYC, Intel Xeon).", "HSE06 single point, 4 runs (164 atoms): 692 to 893 s each on 16 vCPUs (AMD EPYC, Intel Xeon)."]}